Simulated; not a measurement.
{"formula": "CsPbI2F", "space_group": "P4/mmm", "property": "spin–orbit splittings at the band edges", "method": {"name": "r²SCAN with spin–orbit coupling", "program": "dft", "known_error": "In our tests on 11 semiconductors with no atom heavier than tellurium, r²SCAN's split-off energies were typically 5% under the measured ones (in Carrier and Wei, arXiv:cond-mat/0403409), while its gaps are usually too narrow, and its spin splittings have had only one test against measurement (Sakano et al., arXiv:1205.3005)."}, "notes": ["The bands, and so the gap, were made self-consistent with spin–orbit coupling, with no atom moved.", "The crystal has an inversion, which with time reversal keeps every level twofold, so no band's spins are split.", "The remaining notes are on the crystal's structure and ground state.", "Without spin–orbit coupling, the gap in r²SCAN+rVV10 of a compound of Pb, Bi or Po can be far wider than the real one, as it is in PbTe and Bi₂Te₃.", "With spin–orbit coupling a gap in r²SCAN+rVV10 is usually too narrow, so it needn't be nearer the real one than the gap without."], "values": {"r²SCAN_gap_without_the_coupling_eV": 1.91, "r²SCAN_gap_with_the_coupling_eV": 0.87, "valence_top_at": "A", "conduction_bottom_at": "A", "valence_spin_splitting_meV": 0, "valence_spin_splitting_coefficient_α_eV_Å": 0, "conduction_spin_splitting_meV": 0, "conduction_spin_splitting_coefficient_α_eV_Å": 0}, "structure": {"cell": {"a": 6.443, "c": 4.7}, "sites": [["Cs", "1a", 0, 0, 0], ["Pb", "1d", 0.5, 0.5, 0.5], ["I", "2e", 0, 0.5, 0.5], ["F", "1c", 0.5, 0.5, 0]], "relaxed_in": "r²SCAN+rVV10", "starting_structure": "a calculated one from the Alexandria database"}, "ground_state": {"method": "r²SCAN+rVV10", "program": "dft", "energy_above_hull_meV_per_atom": 82, "magnetic_order": "none"}, "notes_on_the_results": {"notes": ["Without the coupling, the conduction edge at A has three levels within 601 meV. With it, the second pair of levels there lies 1.44 eV higher than the first, and the third 1.75 eV higher. The closest fit to one threefold level has a split-off energy of 1.53 eV. That doesn't count as a value, since levels so far apart may be unrelated, and fit by chance.", "Without the coupling, the valence edge isn't a threefold level that lies clear of the other bands, so it gets no split-off energy."]}, "run_times": {"this_property": ["r²SCAN single point, 2 runs (5 atoms): 4 s (48 k-points) and 10 s (180 k-points) on 4 vCPUs (Intel Xeon).", "r²SCAN single point with band energies, 2 runs (5 atoms, 48 k-points): 6 s (bands at 11 k-points) and 16 s (bands at 61 k-points) on 4 vCPUs (Intel Xeon).", "r²SCAN+SOC single point with band energies (5 atoms, 48 k-points, with a search for the band edges over many further k-points): 7 s on 16 vCPUs (Intel Xeon).", "Together these used 4.3 vCPU-minutes."]}}